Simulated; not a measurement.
{"formula": "Nb2C", "space_group": "Pnma", "property": "relaxed structure and ground state", "method": {"name": "LDA", "program": "dft", "in_general": "The crystal is relaxed with density functional theory in a plane-wave PAW code, using LDA, the local density approximation, with spin. DFT starts from a learned potential's guess (PET-MAD or PET-OMat) where that lies near the starting structure, and from the starting structure too where the guess goes far. A few collinear magnetic orders are tried wherever a moment survives, and the relaxation keeps the starting symmetry unless such an order lowers it. All this is at 0 K, for perfectly ordered crystals, without zero-point energy, spin–orbit coupling, a Hubbard U or long-range dispersion forces.", "caveats": ["Its PAW files were made for PBE, and in tests two programs' LDA formation energies typically differed by 0.01 eV per atom, and by 0.02 in oxides.", "This is the form with its C ordered in Pnma. Other orderings have been reported."]}, "values": {"volume_Å3_per_atom": 13.54, "density_g_per_cm3": 8.09, "formation_energy_eV_per_atom": -0.548, "band_gap_eV": 0.0, "magnetic_order": "none"}, "structure": {"cell": {"a": 10.807, "b": 3.057, "c": 4.918}, "sites": [["Nb", "4c", 0.0451, 0.25, 0.2463], ["Nb", "4c", 0.2039, 0.25, 0.736], ["C", "4c", 0.3753, 0.25, 0.4914]], "relaxed_in": "LDA", "starting_structure": "a calculated one from the Materials Project", "before_relaxation": {"space_group": "Pnma", "cell": {"a": 11.036, "b": 3.106, "c": 4.992}, "sites": [["Nb", "4c", 0.0463, 0.25, 0.2464], ["Nb", "4c", 0.203, 0.25, 0.7335], ["C", "4c", 0.3755, 0.25, 0.4896]]}}, "notes_on_the_results": {"notes": ["Relaxed Nb₂C: space group Pnma, 12 atoms in the primitive cell, 13.54 Å³ per atom, 8.09 g/cm³", "Neighbours: Nb1 has 3 C (2 at 2.16 and 1 at 2.18 Å) and 12 Nb at 2.96 to 3.11 Å. Nb2 has 3 C (2 at 2.16 and 1 at 2.21 Å) and 12 Nb at 2.96 to 3.11 Å. C has 6 Nb (4 at 2.16, 1 at 2.18 and 1 at 2.21 Å) [CNb₆ octahedron].", "Formation energy: −0.548 eV per atom, from bcc Nb (space group Im-3m) and graphite (space group P6_3/mmc).", "Magnetism: no moments. No lower state came from starting with parallel spins.", "Band gap (LDA): none, as the valence and conduction bands overlap, by at least 0.63 eV. The density of states at the Fermi level, averaged over about 0.1 eV, is 0.30 per eV per atom."]}, "run_times": {"this_calculation": ["LDA single point, 5 runs (12 atoms): from 6 s (216 k-points, light settings) to 18 s (64 k-points, spin-polarised) on 4 vCPUs (Intel Xeon), summing to 63 s.", "LDA relaxation (12 atoms, 240 k-points, 5 steps): 24 s on 16 vCPUs (AMD EPYC).", "LDA single point with band energies, 2 runs (12 atoms, 288 k-points): 7 s (bands at 258 k-points) and 20 s (bands at 774 k-points) on 16 vCPUs.", "LDA single point with band energies, 2 runs (12 atoms, 288 k-points): 13 s (bands at 52 k-points) and 13 s (bands at 30 k-points) on 4 vCPUs (Intel Xeon).", "Together these used 20 vCPU-minutes."]}}